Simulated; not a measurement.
{"formula": "ZrW2O8", "space_group": "Pmn2_1", "property": "large polarons", "method": {"name": "r²SCAN, by Fröhlich's model and Feynman's solution of it, from the band masses, the Born charges and the vibrations at Γ", "program": "dft", "known_error": "In our tests on six simple semiconductors and halides, the electrons' coupling lay within 20% of the value that follows from measurements in five (listed by Devreese, arXiv:cond-mat/0004497) and was half of it in CuCl (whose measured phonon we took from memory), and holes, edges of d or f bands and compounds of Pb, Bi or Po weren't tested."}, "notes": ["Spin–orbit coupling is left out. Where an edge is made of the levels of W, other than s levels, it can change that carrier's mass severalfold, and the other values change with the mass.", "Masses are in electron masses, at the polar phonons' energy from each band edge, and α is the Fröhlich coupling. The model leaves out short-range forces, which can trap a carrier whatever its α.", "Here k is in the reciprocal vectors of the cell that is given.", "The remaining notes are on the crystal's structure and ground state.", "In a wide-gap oxide of Ti, V, Nb, Ta, Mo or W, the gap in r²SCAN is typically 0 to 15% below the measured edge of absorption, by our tests."], "structure": {"cell": {"a": 5.931, "b": 7.301, "c": 9.2}, "sites": [["Zr", "2a", 0, 0.2382, 0], ["W", "2a", 0, 0.0837, 0.4043], ["W", "2a", 0, 0.5363, 0.67], ["O", "2a", 0, 0.1288, 0.2139], ["O", "2a", 0, 0.2867, 0.5027], ["O", "2a", 0, 0.3404, 0.7933], ["O", "2a", 0, 0.7151, 0.7906], ["O", "4b", 0.2433, 0.4191, 0.0697], ["O", "4b", 0.2427, 0.9506, 0.4508]], "relaxed_in": "r²SCAN", "starting_structure": "a guess, made by putting other elements into another crystal's structure, and relaxing or resizing it with learned potentials"}, "values": {"electron_frohlich_coupling": 2.94, "electron_polaron_binding_meV": 200, "electron_polaron_mass_m_e": 1.6, "hole_frohlich_coupling": 6.12, "hole_polaron_binding_meV": null, "hole_polaron_mass_m_e": null, "mean_longitudinal_polar_phonon_meV": 66}, "ground_state": {"method": "r²SCAN", "program": "dft", "energy_above_hull_meV_per_atom": 46, "magnetic_order": "none"}, "notes_on_the_results": {"notes": ["ε∞ is 3.31 and ε₀ is 10.2, and 1/ε∞ − 1/ε₀, as a mean over directions, is 0.204. The longitudinal polar modes that screen most lie between 26 and 122 meV. One mean stands for them only roughly.", "Electrons, at the zone-boundary point k = (0, 0.5, 0): the conductivity mass is 0.85, and α uses ⟨√m⟩² = 0.88. Summed over the polar modes, α is 2.94, and with a mean phonon of 65 meV the length √(ħ/2mω) is 8.2 Å. The polaron is bound by 200 meV, and its mass is 1.6.", "Holes, at the zone-boundary point k = (0.5, 0, 0.5): the conductivity mass is 3.4, and α uses ⟨√m⟩² = 3.8, over 2 bands. Summed over the polar modes, α is 6.12, and with a mean phonon of 66 meV the length √(ħ/2mω) is 3.9 Å. The polaron is bound by 452 meV, and its mass is 49. With the band's anisotropy, the coupling is taken to add to the polaron's mass as α = 6.98 would in a round band. The bands' mixing, which is left out, would make the polaron heavier. By direction and band, the masses run from about 1.8 to 6.8 or more, so one mass stands for them only roughly. The polaron's binding and mass count as no value, since so strongly coupled a carrier may well trap itself and hop, which a large polaron's model doesn't describe."]}, "run_times": {"this_property": ["r²SCAN DFPT Γ-point phonons, permittivity and Born charges with their ground state (22 atoms, 24 k-points, further k-points of its own for the field's response): 2.2 min on 16 vCPUs (Intel Xeon).", "r²SCAN single point with band energies, 2 runs (22 atoms, 24 k-points, bands at 56 k-points): 13 to 17 s each on 16 vCPUs (Intel Xeon).", "Together these used 43 vCPU-minutes."]}}